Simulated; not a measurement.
{"property": "formation energy and charge levels of a defect in a 2D semiconductor or insulator", "host": "monolayer HfS₂ (1T)", "formula": "HfS2", "defect": "an adatom of K", "symbol": "K_ad", "series": ["Adatoms on monolayer HfS₂, with what is put in changing", "Monolayers with K as an adatom, with the host changing"], "method": "Plane-wave PAW DFT in our DFT code, on a free-standing monolayer that repeats only in its plane, with no symmetry and no vibrations. r²SCAN+rVV10 made 76 rough relaxations in a cell of 36 sites at one k-point, from different sites, remade bonds, random moves and net spins, and from the lowest neutral shapes among 120 relaxations in the learned potential PET-MAD and in another. r²SCAN+rVV10 relaxed the lowest few at each charge in the main cell of 108 sites at Γ, and HSE06, which has no dispersion here, relaxed the lowest few of those, and each charge's shape at the next. r²SCAN+rVV10 also tried HSE06's lowest. rev-vdW-DF2 relaxed only r²SCAN+rVV10's lowest, or failing that HSE06's. Each of these three functionals has its own lattice, which is held. Forces were brought under 0.025 eV/Å. The charges from −2 to +2 were tried. The screened hybrid is a single point on HSE06's structure. It is r²SCAN with a share of exact exchange that follows the sheet's calculated screening, from 10% at short range to 100% at long range. Spin–orbit coupling is only in the values that name it, which are single points with any moment along the normal. Each listed charge's lowest state in the main cell was tested by our DFT code's search for lower electronic states. A charged cell is corrected to a lone defect by our own form of the dielectric-slab correction (after Komsa and others, Phys. Rev. X 4, 031044), with r²SCAN+rVV10's static polarisabilities and the far atoms' potentials.", "lab_check_and_known_error": "This kind missed its lab check for levels, sites and ionisation energies, and passed it for the type of doping. The levels were measured by tunnelling in Mo and W dichalcogenides on substrates, while these sheets are free, and are themselves uncertain by 0.1 to 0.35 eV. With spin–orbit shifts added, HSE06's one-electron levels missed 21 measured depths by 0.30 eV on average (14% of the gap, against a mark of 10%), mostly by being shallower, and ordered 87% of clearly different pairs rightly. Its charge transition levels missed 12 by 0.29 eV (15%), the screened hybrid's by 0.27 (14%), and both ordered only 55% rightly. HSE06 had the measured type of doping in 24 of 26 cases, and the site, shape or spin in 10 of 14, some of them measured on thicker crystals, and two hosts' ionisation energies missed by 3% on average. Before doubtful measurements were set aside those were 25 of 29, 10 of 15 and, for three hosts, 6%. No formation energy was checked against a measurement. In r²SCAN+rVV10, and mostly in Mo and W dichalcogenides, a cell about twice as large moved formation energies and levels by 0.02 eV on average (under 1% of the mean energy or gap), though a shallow carrier's can move by 0.2. In that functional VASP repeated 49 formation energies to 0.02 eV on average (0.7% of their mean size), and 99 levels to under 0.01 eV (0.3% of the gap). In 59 cases from across this kind, a search with three times the starts found an HSE06 state that was over 0.1 eV lower (4% of a typical gap) at 10 of 195 charges, by up to 0.85 eV, though at none in a Mo or W dichalcogenide.", "definitions": "A defect counts as named while its guests stay near their sites and no other atom leaves its own by most of a bond. Other defects of the same atoms, such as swaps, weren't searched in full. Charge transition levels are thermodynamic, between the lowest shapes and spins found at each charge, and include the weakly screened energy of charging a sheet in vacuum. Of the band gaps, only the screened hybrid's and G₀W₀'s have that energy too, so a level just beyond another method's edge (a negative depth) can be inside a free sheet's gap. The screened hybrid's depths can be a few tenths of an eV too large, as its gap is mostly wider than G₀W₀'s and lacks spin–orbit coupling. A substrate or a dielectric would narrow the gap, and make donors and acceptors shallower. A carrier spreads over the cell if its mean weight on the outer half of the atoms is over 60% of that on all. A charge that is only such a carrier isn't counted, and a method that doesn't hold a charge has no value for its levels. A defect that is positive at mid-gap acts as a donor, and one that is negative as an acceptor, while a neutral one may still be a deep trap. There two charges are given where a level lies within 0.1 eV, and a neutral defect's spread carrier counts as given up. The screening length is 2π times the in-plane polarisability. One-electron levels are Kohn–Sham eigenvalues above that method's valence band, aligned by the far atoms with no charge correction. They're among the ten bands on either side of the last filled one, less those that spread over the cell. Without spin or spin–orbit coupling each holds two electrons. HSE06's solid reservoirs have r²SCAN+rVV10's cells, which are scaled to its own minimum unless they hold layers, chains or molecules. In a limit that is rich in one of the host's elements, the monolayer sets the other's, and no further compound is considered. A method in which the monolayer is unstable against its elements has no such limits. Heights count from the bent sheet, and nearest atoms are in Å from the defect's middle, with z along the normal. Moments are Hirshfeld's. A small v is a vacancy.", "notes": ["At the charge +2, r²SCAN+rVV10 didn't hold a further hole at the defect.", "At the charge -1, r²SCAN+rVV10 didn't hold a further electron at the defect.", "At the charge -2, r²SCAN+rVV10 didn't hold a further electron at the defect."], "host_values": {"lattice_constants_Å": {"HSE06": [3.649], "r²SCAN+rVV10": [3.633], "rev-vdW-DF2": [3.629]}, "bonds_in_HSE06_Å": {"Hf–S": [2.55]}, "band_gap_eV": {"HSE06": 2.18, "screened hybrid": 3.05, "r²SCAN+rVV10": 1.63, "rev-vdW-DF2": 1.22, "r²SCAN+rVV10 with spin–orbit coupling": 1.56, "G₀W₀ from r²SCAN, on HSE06's structure": 3.04}, "valence_band_from_the_vacuum_eV": {"HSE06": -7.06, "screened hybrid": -7.5, "r²SCAN+rVV10": -6.71, "rev-vdW-DF2": -6.52, "r²SCAN+rVV10 with spin–orbit coupling": -6.64}, "static_screening_length_in_r²SCAN+rVV10_Å": 101.8, "carriers_trapped_by_the_perfect_sheet": {"about": "In the same cells and methods, the sheet with no defect was searched for a pair of holes or of electrons that traps itself, from joined atoms and broken bonds, and in HSE06 for a single carrier, from a few distortions. A positive depth means that they are lower trapped than in the band, and a negative one that the state is metastable. No barrier to trapping was calculated, and none of this was checked against a measurement.", "states": [{"carriers": "two holes", "structure_in_HSE06": "Of the host's atoms, these have drawn together: S–S from 3.65 to 2.09 Å. Of the host's atoms, these have drawn apart: Hf–S from 2.55 to 3.66 Å (×2). The sheet bends by 0.2 Å across the cell.", "transition": "(+2/0)", "above_the_valence_band_eV": {"HSE06": -0.27, "screened hybrid": 0.06, "r²SCAN+rVV10": -0.7}}]}, "formation_energy_eV_per_formula_unit": {"HSE06": -5.32, "r²SCAN+rVV10": -5.21, "rev-vdW-DF2": -4.72}}, "formation_energy_when_neutral_eV": {"caution": "Some of these results are doubtful; see the notes after them.", "from bcc K": {"HSE06": -1.61, "r²SCAN+rVV10": -1.96, "rev-vdW-DF2": -1.91}, "notes_on_the_results": {"caution": ["A carrier spreads over the cell, so this value depends on the cell's size. In r²SCAN+rVV10 it moves by +0.06 eV from Γ to the zone's boundary."]}}, "energy_released_as_the_free_neutral_atom_joins_the_sheet_eV": {"HSE06": 2.45, "r²SCAN+rVV10": 2.88, "rev-vdW-DF2": 2.74}, "charge_with_the_Fermi_level_at_mid_gap": {"HSE06": "+1", "screened hybrid": "+1", "r²SCAN+rVV10": "+1", "rev-vdW-DF2": "+1"}, "charges_stable_within_the_gap": {"HSE06": [1, 0], "screened hybrid": [1, 0]}, "charge_transition_levels": [{"transition": "(+1/0)", "caution": "Some of these results are doubtful; see the notes after them.", "from_the_vacuum_eV": {"HSE06": -5.13, "screened hybrid": -5.11, "r²SCAN+rVV10": -5.3, "rev-vdW-DF2": -5.51, "r²SCAN+rVV10 with spin–orbit coupling": -5.29}, "above_the_valence_band_eV": {"HSE06": 1.92, "screened hybrid": 2.39, "r²SCAN+rVV10": 1.4, "rev-vdW-DF2": 1.01, "r²SCAN+rVV10 with spin–orbit coupling": 1.35}, "below_the_conduction_band_eV": {"HSE06": 0.26, "screened hybrid": 0.67, "r²SCAN+rVV10": 0.22, "rev-vdW-DF2": 0.21, "r²SCAN+rVV10 with spin–orbit coupling": 0.22}, "notes_on_the_results": {"caution": ["A carrier spreads over the cell, so this is a shallow, band-like level whose depth is mostly set by the cell's size, above all in the screened hybrid. In r²SCAN+rVV10 it moves by +0.05 eV from Γ to the zone's boundary."]}}], "agreement_of_the_methods": "HSE06, r²SCAN+rVV10 and rev-vdW-DF2 agree on the sign of the formation energy from the elements, and span 0.35 eV, or 18% of the largest. HSE06, screened hybrid, r²SCAN+rVV10 and rev-vdW-DF2 agree on its charge at mid-gap. From the vacuum, the 4 functionals' (+1/0) levels span 0.40 eV, or 18% of HSE06's gap.", "states": [{"charge": 1, "method": "HSE06", "net_spin_μB": 0, "structure": "One K lies 2.43 Å beyond the sheet's outer plane of atoms, in line with a site of S on the sheet's far side along the normal, with 3 S at 3.20 Å and 3 Hf at 4.46 Å.", "Bader_charges_e": ["K +0.92"], "one_electron_levels_in_the_gap_eV": {"HSE06": [], "r²SCAN+rVV10 with spin–orbit coupling": []}, "charge_correction_eV": 0.76, "nearest_atoms": ["K 0.00 0.00 3.80", "S 0.00 -2.08 1.37", "S 1.80 1.05 1.37", "S -1.81 1.05 1.38", "Hf 1.84 -1.06 -0.12", "Hf -1.85 -1.06 -0.11", "Hf 0.00 2.13 -0.11"], "next_states_found": [{"higher_by_eV": {"HSE06": 0.02}, "net_spin_μB": 0, "structure": "One K lies 2.48 Å beyond the sheet's outer plane of atoms, in line with a site of Hf along the normal, with 3 S at 3.23 Å and 1 Hf at 4.03 Å."}]}, {"charge": 0, "method": "HSE06", "net_spin_μB": 1, "structure": "One K lies 2.32 Å beyond the sheet's outer plane of atoms, in line with a site of S on the sheet's far side along the normal, with 3 S at 3.12 Å and 3 Hf at 4.37 Å.", "Bader_charges_e": ["K +0.90"], "electrons_spread_over_the_cell": 1, "one_electron_levels_in_the_gap_eV": {"HSE06": [], "r²SCAN+rVV10 with spin–orbit coupling": []}, "nearest_atoms": ["K 0.00 0.00 3.68", "S 1.81 1.04 1.36", "S 0.00 -2.09 1.36", "S -1.81 1.05 1.36", "Hf -1.84 -1.06 -0.13", "Hf 0.00 2.13 -0.13", "Hf 1.84 -1.06 -0.13"], "next_states_found": [{"higher_by_eV": {"HSE06": 0.03}, "net_spin_μB": 1, "structure": "One K lies 2.36 Å beyond the sheet's outer plane of atoms, in line with a site of Hf along the normal, with 3 S at 3.15 Å and 1 Hf at 3.93 Å."}]}], "lowest_neutral_shapes_of_the_search": [{"method": "r²SCAN+rVV10, roughly, in the small cell", "above_the_lowest_eV": 0.0, "net_spin_μB": 1, "structure": "One K lies 2.25 Å beyond the sheet's outer plane of atoms, in line with a site of S on the sheet's far side along the normal, with 3 S at 3.07 Å and 3 Hf at 4.29 (×2) and 4.31 Å."}, {"method": "r²SCAN+rVV10, roughly, in the small cell", "above_the_lowest_eV": 0.04, "net_spin_μB": 1, "structure": "One K lies 2.31 Å beyond the sheet's outer plane of atoms, in line with a site of Hf along the normal, with 3 S at 3.10 Å and 1 Hf at 3.87 Å."}], "run_times": ["r²SCAN+rVV10 single point in our DFT code (36 atoms): 14 s on 4 vCPUs (AMD EPYC).", "r²SCAN+rVV10 rough relaxations of the search, up to eight in turn, in our DFT code, 17 runs (37 atoms): 51 to 8,103 s each on 4 vCPUs (AMD EPYC, Intel Xeon).", "relaxations with a learned potential, and not DFT (37 atoms): 10 s on one shared H100.", "relaxations with the learned potential PET-MAD, and not DFT (37 atoms): 71 s on 16 vCPUs (AMD EPYC).", "r²SCAN+rVV10 single point in our DFT code, 4 runs (108 to 109 atoms): 43 to 158 s each on 16 vCPUs (AMD EPYC).", "r²SCAN+rVV10 relaxation in our DFT code, 9 runs (109 atoms): 92 to 816 s each on 16 vCPUs (AMD EPYC, Intel Xeon).", "HSE06 single point in our DFT code (108 atoms): 17 s on one H200.", "HSE06 relaxation in our DFT code, 5 runs (109 atoms): 14 to 25 s each on one H200.", "HSE06 search for a lower electronic state in our DFT code, 2 runs (109 atoms): 41 to 52 s each on one H200.", "HSE06 search for a lower electronic state in our DFT code (109 atoms): 1,318 s on 16 vCPUs (AMD EPYC).", "r²SCAN+rVV10 search for a lower electronic state in our DFT code, 4 runs (109 atoms): 208 to 345 s each on 16 vCPUs (AMD EPYC, AMD EPYC 9R45).", "screened hybrid single point in our DFT code (108 atoms): 38 s on one H200.", "screened hybrid single point with a search for a lower electronic state in our DFT code, 2 runs (109 atoms): 45 to 179 s each on one H200.", "rev-vdW-DF2 single point in our DFT code (108 atoms): 30 s on 16 vCPUs (AMD EPYC).", "rev-vdW-DF2 relaxation with a search for a lower electronic state in our DFT code, 2 runs (109 atoms): 65 to 195 s each on 16 vCPUs (AMD EPYC).", "r²SCAN+rVV10 spin–orbit single point in our DFT code (108 atoms): 22 s on one H100.", "r²SCAN+rVV10 spin–orbit single point with a search for a lower electronic state in our DFT code, 2 runs (109 atoms): 27 to 39 s each on one H200.", "HSE06 search for a lower electronic state in our DFT code, in which at least one calculation stopped for want of memory (109 atoms): 2,002 s on 16 vCPUs (AMD EPYC).", "HSE06 search for a lower electronic state in our DFT code (109 atoms): 1,399 s on 60 vCPUs (AMD EPYC)."]}